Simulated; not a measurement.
{"formula": "C9H15BN8", "space_group": "P-1", "property": "effective masses", "method": {"name": "r²SCAN+rVV10 without spin–orbit coupling or phonons, as the bare bands' conductivity masses, averaged over each edge's carriers at 300 K", "program": "The DFT code and BoltzTraP2 26.3.1"}, "notes": ["A carrier's mass is the harmonic mean over directions.", "The distance to the next band is the least at one k-point, among the states within 0.1 eV of the edge.", "A density-of-states mass gives the effective density of states at 300 K, and can lie under the conductivity mass where a band isn't parabolic.", "Values are capped at 50 mₑ. A heavier mass is only rough, and the interpolation's noise can make it far too light.", "Coordinates of k are in the reciprocal axes of the conventional cell.", "The remaining notes are on the crystal's structure and ground state.", "In a crystal of molecules, the gap in r²SCAN+rVV10 was typically 35 to 45% narrower than by G₀W₀ in our tests."], "structure": {"cell": {"a": 6.949, "b": 8.809, "c": 10.023, "alpha": 83.29, "beta": 88.76, "gamma": 86.66}, "sites": [["C", "2i", 0.0564, 0.3235, 0.2902], ["C", "2i", 0.1048, 0.31, 0.6649], ["C", "2i", 0.155, 0.1557, 0.8902], ["C", "2i", 0.171, 0.4521, 0.1216], ["C", "2i", 0.2383, 0.0153, 0.9335], ["C", "2i", 0.2631, 0.0503, 0.7122], ["C", "2i", 0.2712, 0.93, 0.3287], ["C", "2i", 0.3998, 0.7312, 0.432], ["C", "2i", 0.4086, 0.8043, 0.8199], ["H", "2i", 0.0488, 0.6934, 0.3516], ["H", "2i", 0.0364, 0.7487, 0.6451], ["H", "2i", 0.0842, 0.2414, 0.9455], ["H", "2i", 0.1323, 0.4107, 0.713], ["H", "2i", 0.1832, 0.3148, 0.5694], ["H", "2i", 0.1985, 0.5077, 0.0216], ["H", "2i", 0.2038, 0.0436, 0.3064], ["H", "2i", 0.2575, 0.9538, 0.0327], ["H", "2i", 0.2972, 0.0279, 0.6101], ["H", "2i", 0.3127, 0.7136, 0.8537], ["H", "2i", 0.4608, 0.6455, 0.5078], ["H", "2i", 0.4232, 0.5076, 0.6964], ["H", "2i", 0.4591, 0.7928, 0.718], ["H", "2i", 0.4859, 0.3966, 0.8799], ["H", "2i", 0.5309, 0.7988, 0.887], ["B", "2i", 0.4577, 0.5662, 0.2335], ["N", "2i", 0.0279, 0.3602, 0.1566], ["N", "2i", 0.1729, 0.1751, 0.7525], ["N", "2i", 0.2064, 0.3857, 0.3371], ["N", "2i", 0.2796, 0.4691, 0.2267], ["N", "2i", 0.304, 0.9522, 0.8208], ["N", "2i", 0.313, 0.8404, 0.2337], ["N", "2i", 0.3216, 0.868, 0.4541], ["N", "2i", 0.3969, 0.7115, 0.3017]], "relaxed_in": "r²SCAN+rVV10", "starting_structure": "a measured one from the Crystallography Open Database"}, "values": {"electron_mass_mₑ": 7.2, "electron_masses_by_direction_mₑ": {"at 7° from [10−1]": 4.7, "at 24° from [101]": 7.2, "at 16° from the normal to the ac plane": 16}, "electron_density_of_states_mass_mₑ": 7.6, "effective_density_of_conduction_states_at_300_K_per_cm3": 5.3e+20, "conduction_bottom_at": "near k = (−0.37, 0.04, 0.29)", "distance_to_the_next_conduction_band_eV": 0.02, "hole_mass_mₑ": 23, "hole_masses_by_direction_mₑ": {"at 2° from a": 12, "at 8° from c": 25, "at 8° from the normal to the ac plane": "over 50"}, "hole_density_of_states_mass_mₑ": 10, "effective_density_of_valence_states_at_300_K_per_cm3": 8.3e+20, "valence_top_at": "zone-boundary point k = (0, 0, 0.5)", "distance_to_the_next_valence_band_eV": 0.05}, "ground_state": {"method": "r²SCAN+rVV10", "program": "dft", "energy_above_hull_meV_per_atom": 252, "magnetic_order": "none"}, "notes_on_the_results": {"notes": ["Holes, whose edge lies at the zone-boundary point k = (0, 0, 0.5): 11.7 mₑ at 2° from a, 24.8 at 8° from c and 150 at 8° from the normal to the ac plane, with a harmonic mean of 22.6. Their density-of-states mass, with all bands and valleys, is 10.3 mₑ. At the edge's own wavevector, the next band lies 0.19 eV lower. Among the states within 0.1 eV of the edge, that vertical distance falls to about 0.05 eV."], "on_the_method": {"known_error": "We have no test on crystals of molecules or on bands as narrow as its electrons' and holes', whose masses depend strongly on the functional, and whose real carriers often hop as small polarons."}}, "run_times": {"this_property": ["r²SCAN+rVV10 single point with band energies, 6 runs (66 atoms, 18 k-points): from 12 s (bands at 1 k-point) to 72 s (bands at 320 k-points) on 16 vCPUs (Intel Xeon), summing to 4.1 min.", "BoltzTraP2, band interpolation and Boltzmann transport (66 atoms, 12 bands, 347 irreducible k-points): 5 s on 4 vCPUs (Intel Xeon).", "Together these used 66 vCPU-minutes."]}}